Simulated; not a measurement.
{"formula": "YIrAl", "space_group": "Pnma", "property": "surface energy and work function", "of": {"face": "(1 0 0)", "termination": "Y, with Al at 0.74 Å beneath it as cut"}, "method": {"name": "r²SCAN on a slab", "program": "dft", "known_error": "In our r²SCAN tests, work functions were 0.2 eV too low on average and up to 0.7 (37 faces of 16 crystals), and five elements' mean surface energies within 21% of measurement; compounds' are untested."}, "notes": ["The surface stress is rough: in our test on one face of a metal, it went from 0.8 to 1.9 N/m with the mesh and the thickness.", "The cut breaks 18.0 Y–Al (3.17 to 3.30 Å), 12.0 Y–Ir (2.99 Å), 12.0 Y–Y (3.56 to 3.61 Å), 6.0 Al–Al (3.00 Å) and 6.0 Ir–Al (2.58 Å) bonds per nm², for the two new faces together.", "The slab is bare and stoichiometric. A learned potential (PET-OMat) chose its cut and starting positions, from which r²SCAN relaxed it. A reconstruction may have been missed, and no other thickness was tried.", "The values leave out spin–orbit coupling."], "values": {"surface_energy_J_per_m2": 1.53, "work_function_eV": 2.84, "tensile_surface_stress_averaged_over_directions_N_per_m": 2.3, "outer_atoms_move_out_from_slab_middle_A": {"Y": -0.16}}, "structure": {"cell": {"a": 6.872, "b": 4.218, "c": 7.904}, "sites": [["Y", "4c", 0.0313, 0.25, 0.1794], ["Ir", "4c", 0.27, 0.25, 0.8794], ["Al", "4c", 0.1386, 0.25, 0.5603]], "relaxed_in": "r²SCAN", "starting_structure": "a calculated one from the Materials Cloud three-dimensional crystals database, as copied in the data set Massive Atomic Diversity", "slab": {"atoms": 24, "thickness_A": 13.7, "surface_cell": {"a": 4.22, "b": 7.9, "gamma": 90.0}}}, "ground_state": {"method": "r²SCAN", "program": "dft", "energy_above_hull_meV_per_atom": 0, "magnetic_order": "none"}, "run_times": {"this_property": ["The learned potential PET-OMat, first guess at the structure, which DFT may not use (12 atoms): 9 s on 4 vCPUs (AMD EPYC).", "The learned potential PET-OMat, screening and relaxations of candidate slabs, 3 runs (at most 112 atoms): from 40 s (1 face) to 3.0 min (13 faces) on 16 vCPUs (AMD EPYC), summing to 4.7 min.", "r²SCAN relaxation in a fixed cell, 3 runs (cell with vacuum): from 25 s (24 atoms, 45 k-points, 5 steps) to 52 s (24 atoms, 54 k-points, 5 steps) on 16 vCPUs (AMD EPYC), summing to 2.1 min.", "r²SCAN single point, 6 runs: from 12 s (12 atoms, 910 k-points) to 55 s (36 atoms, 78 k-points, cell with vacuum) on 16 vCPUs (AMD EPYC), summing to 3.0 min.", "Together these used 2.6 vCPU-hours.", "These runs were for 3 cuts of its faces together."]}}